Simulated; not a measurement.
{"formula": "Cu3NiCl8", "space_group": "C2/m", "property": "effective masses", "method": {"name": "r²SCAN+U+rVV10 without spin–orbit coupling or phonons, as the bare bands' conductivity masses, averaged over each edge's carriers at 300 K", "program": "The DFT code and BoltzTraP2 26.3.1"}, "notes": ["The layers lie in the ab plane.", "A carrier's mass is the harmonic mean over directions.", "The distance to the next band is the least at one k-point, among the states within 0.1 eV of the edge.", "The moments are held in their order, which a real crystal may have lost at 300 K. Another order, even of nearly the same energy, can halve or double a heavy mass.", "Values are capped at 50 mₑ. A heavier mass is only rough, and the interpolation's noise can make it far too light.", "These masses can depend strongly on the U, and with the same U two codes differed by a quarter in one of our tests. Real carriers in such a crystal may hop as small polarons, which are left out.", "The remaining notes are on the crystal's structure and ground state.", "r²SCAN binds monovalent Cu in halides too weakly against divalent Cu and the metal, by 0.3 to 0.5 eV for each Cu atom in our tests against measurement. So it makes the real CuCl, CuBr and CuI unstable, and halides with less Cu too stable.", "r²SCAN+U+rVV10 can choose the wrong magnetic order, or give one to a crystal that really has none."], "caution": "Some of these results are doubtful; see the notes after them.", "values": {"electron_mass_mₑ": 3.3, "electron_masses_by_direction_mₑ": {"along b": 1.2, "at 14° from a": 32, "at 14° from the normal to the ab plane": "over 50"}, "electron_mass_within_layers_mₑ": 2.2, "electron_density_of_states_mass_mₑ": 8.6, "effective_density_of_conduction_states_at_300_K_per_cm3": 6.3e+20, "distance_to_the_next_conduction_band_of_its_spin_eV": 0.0, "hole_mass_mₑ": 1.9, "hole_masses_by_direction_mₑ": {"along b": 0.66, "along a": 43, "normal to the ab plane": "over 50"}, "hole_mass_within_layers_mₑ": 1.3, "hole_density_of_states_mass_mₑ": 5.3, "effective_density_of_valence_states_at_300_K_per_cm3": 3.1e+20, "distance_to_the_next_valence_band_of_its_spin_eV": 0.04}, "structure": {"cell": {"a": 12.894, "b": 6.689, "c": 6.805, "beta": 123.08}, "sites": [["Cu", "2a", 0, 0, 0], ["Cu", "4e", 0.25, 0.25, 0], ["Ni", "2b", 0, 0.5, 0], ["Cl", "4i", 0.261, 0, 0.2376], ["Cl", "4i", 0.2669, 0, 0.7797], ["Cl", "8j", 0.0058, 0.2421, 0.2422]], "relaxed_in": "r²SCAN+U+rVV10 (U = 2.4 eV on Ni)", "starting_structure": "a calculated one from the Alexandria database"}, "ground_state": {"method": "r²SCAN+U+rVV10", "program": "dft", "energy_above_hull_meV_per_atom": 17, "magnetic_order": "antiferromagnetic"}, "notes_on_the_results": {"notes": ["Electrons: 1.16 mₑ along b, 32.5 at 14° from a and 110 at 14° from the normal to the ab plane, with a harmonic mean of 3.32. Within the layers the mass runs from 1.16 mₑ along b to 33.9 along a, with a harmonic mean of 2.24. Their density-of-states mass, with all bands and valleys, is 8.56 mₑ. At the edge's own wavevector, the next band of its spin lies 0.05 eV higher. Among the states within 0.1 eV of the edge, that vertical distance falls to zero.", "Holes: 0.66 mₑ along b, 42.6 along a and 260 normal to the ab plane, with a harmonic mean of 1.93. Within the layers the mass runs from 0.66 mₑ along b to 42.6 along a, with a harmonic mean of 1.29. Their density-of-states mass, with all bands and valleys, is 5.32 mₑ. At the edge's own wavevector, the next band of its spin lies 0.11 eV lower. Among the states within 0.1 eV of the edge, that vertical distance falls to about 0.04 eV.", "The gap of these bands, 0.59 eV, is well under HSE06's, 2.17, but HSE06 can overstate the gaps of such compounds, so either may be the nearer.", "The real crystal may be a metal, without these band edges.", "The magnetic cell is twice as large as the crystal's primitive cell. That folds the bands, so the next band can be the same one, brought from another wavevector.", "The remaining notes are on the crystal's structure and ground state.", "The crystal has moments on Cu, which has no U, and in our tests on such compounds the gap in r²SCAN+U+rVV10 was typically a third of HSE06's."], "on_the_method": {"known_error": "We have no test on magnets or on bands as narrow as its electrons', whose masses depend strongly on the functional and the U, and whose real carriers often hop as small polarons."}}, "run_times": {"this_property": ["r²SCAN+U+rVV10 single point with band energies, 7 runs (24 atoms, 98 k-points, spin-polarised): from 72 s (bands at 250 k-points) to 5.4 min (bands at 160 k-points) on 16 vCPUs, summing to 19 min.", "BoltzTraP2, band interpolation and Boltzmann transport (24 atoms, 18 bands, 476 irreducible k-points): 7 s on 4 vCPUs (AMD EPYC).", "Together these used 5.2 vCPU-hours."]}}